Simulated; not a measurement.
{"formula": "CuS", "space_group": "P6_3/mmc", "property": "relaxed structure and ground state", "method": {"name": "OFR2", "program": "VASP 6.6.1", "in_general": "The crystal is relaxed with density functional theory in VASP, a plane-wave PAW code, using OFR2, a meta-GGA functional that takes the density's Laplacian in place of the orbitals' kinetic energy, with spin. DFT starts from a learned potential's guess (PET-MAD or PET-OMat) where that lies near the starting structure, and from the starting structure too where the guess goes far. A few collinear magnetic orders are tried wherever a moment survives, and the relaxation keeps the starting symmetry unless such an order lowers it. All this is at 0 K, for perfectly ordered crystals, without zero-point energy, spin–orbit coupling, a Hubbard U or long-range dispersion forces. VASP gives the energies, forces and stresses, and our own optimiser moves the atoms and the cell, with the stress corrected for the finite cutoff. In our tests 14 of 17 magnets with up to four atoms gave a result, for 4 to 38 core-hours each, and most larger ones hadn't after three hours on 16 CPUs. Its stress missed its energy's slope by enough to move the volumes of elemental H, Mn and Fe by 4 to 5%, and its forces on Zr were noisy by up to 0.08 eV/Å. Two elements that it doesn't take here converged in it to energies that seem too low by over 0.1 eV per atom, and a compound could do the same.", "caveats": ["In our tests this functional took one or more elements, which it isn't run on, to energies that seem too low by over 0.1 eV per atom. A compound could do the same."]}, "structure": {"cell": {"a": 3.755, "c": 16.263}, "sites": [["Cu", "2c", "1/3", "2/3", 0.25], ["Cu", "4f", "1/3", "2/3", 0.6072], ["S", "2d", "1/3", "2/3", 0.75], ["S", "4e", 0, 0, 0.065]], "relaxed_in": "OFR2", "starting_structure": "a measured one from the Crystallography Open Database", "before_relaxation": {"space_group": "P6_3/mmc", "cell": {"a": 3.796, "c": 16.382}, "sites": [["Cu", "2c", "1/3", "2/3", 0.25], ["Cu", "4f", "1/3", "2/3", 0.6072], ["S", "2d", "1/3", "2/3", 0.75], ["S", "4e", 0, 0, 0.0637]]}}, "values": {"volume_Å3_per_atom": 16.55, "density_g_per_cm3": 4.8, "formation_energy_eV_per_atom": -0.241, "band_gap_eV": 0.0, "magnetic_order": "none"}, "measured": ["Measured at an unlisted temperature: a = 3.796 Å and c = 16.382 Å (Ohmasa et al., Mineralogical Journal, 1977; COD 9009723). The relaxed volume is 2.9% smaller. In the measured cell, the relaxed fractional coordinates put every atom within 0.03 Å of its measured place."], "notes_on_the_results": {"notes": ["Relaxed CuS: space group P6_3/mmc, 12 atoms in the primitive cell, 16.55 Å³ per atom, 4.80 g/cm³", "Neighbours: Cu1 has 3 S at 2.17 Å [CuS₃ trigonal plane]. Cu2 has 4 S (3 at 2.27 and 1 at 2.32 Å) [CuS₄ tetrahedron]. S1 has 5 Cu (3 at 2.17 and 2 at 2.32 Å). S2 has 1 S at 2.12 Å and 3 Cu at 2.27 Å. The shortest Cu–Cu distance is 3.18 Å.", "Formation energy: −0.241 eV per atom, from fcc Cu (space group Fm-3m) and orthorhombic S₈ (space group Fddd).", "Magnetism: no moments. No lower state came from starting with parallel spins.", "Band gap (OFR2): none, so it is a metal. Its electrons could fill whole bands, but these overlap the next by at least 1.67 eV. The density of states at the Fermi level, averaged over about 0.1 eV, is 0.28 per eV per atom."]}, "run_times": {"this_calculation": ["VASP, OFR2 single point, 3 runs (12 atoms, light settings): from 1.9 min (162 k-points) to 3.3 min (162 k-points, spin-polarised) on 4 vCPUs (Intel Xeon), summing to 7.2 min.", "VASP, OFR2 single point (12 atoms, 363 k-points): 88 s on 16 vCPUs (Intel Xeon).", "The learned potential PET-OMat, finite-difference Hessian to precondition DFT's relaxation, 2 runs (12 atoms): 10 to 15 s each on 4 vCPUs.", "VASP, OFR2 relaxation, 2 runs (12 atoms, 3 steps): 3.9 min (363 k-points) and 5.9 min (128 k-points) on 16 vCPUs.", "VASP, OFR2 single point with band energies (12 atoms, 363 k-points, bands at 78 k-points): 2.9 min on 16 vCPUs (Intel Xeon).", "Together these used 4.3 vCPU-hours."]}}